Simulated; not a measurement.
{"material": "P6₃/mmc AuSn(10-11) on Fm-3m TiN(100)", "family": "joints between two conductors", "design": {"substrate": "TiN", "film": "AuSn", "fit": 1}, "method": "One abrupt interface between two stoichiometric slabs in vacuum, at 0 K, with the film strained to the substrate. Indices are on the axes of each space group's standard setting. Each crystal was relaxed beforehand in r²SCAN+rVV10 in VASP. The learned potential PET-MAD ranked its faces and endings, and with D3 chose the arrangement, and but for magnetic metals and some other magnets set the film's thinning and inner displacements and each slab's far face, which DFT holds as they are. r²SCAN+rVV10 in our DFT code (PAW, 480 eV, dipole correction) relaxed up to 6 Å on each side of the interface, and the same atoms of each slab alone, for up to three pairs of endings. The values are those of the pair with the highest work of separation less the cost of its two cuts, which is the potential's. That pair's bare film is then compared, by its shape, with a table, made once beforehand, of the substrates that this library's calculations relaxed for the same cut of its face. Here the most like of them lies clearly above the lowest in a cell that tiles this one, of those with no more paired anions. So the film is also started from that lowest slab, strained to fit, and relaxed and run in the same way as the search's. It ends 0.05 J/m² lower, so the work of separation, the film's bare levels and the contact potential are that film's.", "check_against_measurements": {"summary": "The works were compared with published values for 30 pairs. The 6 pairs of solid elements, whose values rest on estimated surface energies, were 0.27 J/m² off (root mean square), but the 24 of a metal on a carbide, nitride or boride, mostly measured as liquid drops and then raised by 28% (the median by which the solid metals' calculated surface energies exceed their liquids' measured surface tensions), were 1.3 J/m² too high on average, and their differences hardly beat predicting none (1.15 against 1.26 J/m²). The work functions of 41 faces, nearly all of elements, were 0.31 eV off, and 0.11 eV too low on average. Works between other compounds, and the distance, are unchecked. About a fifth of the library was added after this comparison: most of its magnets, ordered alloys and semimetals, every crystal of over 24 atoms, and those with Pr, Nd or a noble gas.", "properties": {"work of separation": {"bar": "missed, with an error in a change of 1.18 J/m², against a bar of 0.45 and 1.44 for predicting no change", "least_change_taken_as_resolved": "1.45 J/m²"}, "contact potential": {"bar": "missed, with an error in a change of 0.41 eV, against a bar of 0.30 and 0.82 for predicting no change", "least_change_taken_as_resolved": "0.45 eV"}}}, "warnings": ["Nothing tests how far the two crystals would react in time, or whether this interface could be grown. Other faces, endings or oxygen contents can give very different values."], "caution": "Some of these results are doubtful; see the notes after them.", "substrate": {"formula": "TiN", "space_group": "Fm-3m", "lattice_lengths_A": [4.233, 4.233, 4.233], "face": "(100)", "cells_in_the_ending": 1, "outer_planes_before_relaxing": "TiN, TiN at 2.1 Å", "on_the_relaxed_bare_face": "each element's outermost atom lies at a depth of 0.0 Å for N and 0.2 Å for Ti", "bare_work_function_eV": 2.85}, "film": {"formula": "AuSn", "space_group": "P6_3/mmc", "lattice_lengths_A": [4.334, 4.334, 5.586], "face": "(10-11)", "cells_in_the_ending": 1, "outer_planes_before_relaxing": "Au, AuSn at 1.4 Å, Sn at 1.8 Å", "on_the_relaxed_bare_face": "each element's outermost atom lies at a depth of 0.0 Å for Sn and 0.7 Å for Au", "note": "The lattice lengths are the unstrained crystal's, and the bare levels the strained film's.", "bare_work_function_eV": 4.31}, "fit": "3 cells of AuSn(10-11) on 10 of TiN(100), with [01-1-1] along [01-2], in 89.6 Å² and 168 atoms; the film is strained by +2.9% and −0.5% in the plane and −1.4% along its normal", "values": {"work_of_separation_J_per_m2": 1.09, "shortest_distance_across_A": 2.35, "contact_potential_eV": 1.46}, "standard_errors": {"work_of_separation_J_per_m2": 0.01, "shortest_distance_across_A": 0.18, "contact_potential_eV": 0.04}, "definitions": {"work_of_separation_J_per_m2": "The energy to part the interface into two relaxed slabs, with the film still strained.", "shortest_distance_across_A": "The shortest distance between an atom of the substrate and one of the film.", "contact_potential_eV": "The film's work function less the substrate's, on the bare faces that join.", "standard_errors": "Rough allowances for tied endings or joined cells, a field in a slab, charge in r²SCAN's bands or a semimetal's gap on the k-mesh. They aren't statistical, and leave out the method's own error."}, "search": ["the learned potential PET-MAD, with D3's dispersion, relaxed 32 placings of 2 pairs of endings, and has a work of separation of 1.10 J/m² for this one, against its own bare slabs", "TiN ends, before relaxing and in one cell of its face, in TiN, TiN at 2.1 Å", "AuSn ends, before relaxing and in one cell of its face, in Au, AuSn at 1.4 Å, Sn at 1.8 Å"], "other_endings": ["with AuSn ending in AuSn, Sn at 0.5 Å, Au at 1.8 Å, the search's own cells rank 0.04 J/m² behind in the same DFT, and that pair was taken no further", "another pair of endings ties with the first, in this ranking or in the potential's alone, so its values could have come first"], "bonding": "shortest distance across 2.35 Å (Au–N, the film's atom first); contacts within 1.17 times their covalent radii and 0.7 Å of both atoms' shortest: Au–N 2.2 per nm² at 2.35–2.36 Å, Au–Ti 5.6 per nm² at 2.77–3.44 Å, Sn–Ti 3.3 per nm² at 3.15–3.43 Å", "structure": {"cell_A": [[2.993, 8.979, 0.0], [-8.979, 2.993, 0.0], [0.0, 0.0, 38.4]], "symbols": "Ti N Ti N Ti N Ti N Ti N Ti N Ti N Ti N Ti N Ti N Ti N Ti N Ti N Ti N Ti N Ti N Ti N Ti N Ti N Ti N Ti N Ti N Ti N Ti N Ti N Ti N Ti N Ti N Ti N Ti N Ti N Ti N Ti N Ti N Ti N Ti N Ti N Ti N Ti N Ti N Ti N Ti N Ti N Ti N Ti N Ti N Ti N Ti N Ti N Ti N Ti N Ti N Ti N Ti N Ti N Ti N Ti N Ti N Ti N Ti N Sn Au Sn Au Sn Au Sn Au Sn Au Sn Au Sn Au Sn Au Sn Au Sn Au Sn Au Sn Au Sn Au Sn Au Sn Au Sn Au Sn Au Sn Au Sn Au Sn Au Sn Au Sn Au Sn Au Sn Au", "substrate_atoms": 120, "positions_from_the_learned_potential_A": [[-4.49, 4.49, 7.71], [-5.98, 2.99, 7.52], [-5.99, 2.99, 9.71], [-4.49, 4.49, 9.69], [-4.49, 4.49, 11.79], [-5.99, 2.99, 11.82], [-5.99, 3.0, 13.94], [-4.49, 4.49, 13.9], [-4.49, 4.49, 16.03], [-5.98, 3.0, 16.05], [-5.99, 3.01, 18.08], [-4.5, 4.5, 18.13], [-4.49, 7.48, 7.71], [-5.98, 5.99, 7.52], [-5.99, 5.98, 9.71], [-4.49, 7.48, 9.69], [-4.49, 7.48, 11.79], [-5.99, 5.98, 11.82], [-5.99, 5.99, 13.94], [-4.49, 7.48, 13.9], [-4.48, 7.48, 16.0], [-5.99, 5.99, 16.05], [-6.0, 5.99, 18.08], [-4.5, 7.48, 18.09], [-4.49, 10.47, 7.71], [-5.98, 8.98, 7.52], [-5.99, 8.98, 9.71], [-4.49, 10.47, 9.69], [-4.49, 10.47, 11.79], [-5.99, 8.98, 11.82], [-5.99, 8.98, 13.94], [-4.49, 10.48, 13.9], [-4.48, 10.48, 16.02], [-5.98, 8.98, 16.05], [-5.99, 8.99, 18.05], [-4.48, 10.48, 18.12], [-1.5, 4.49, 7.71], [-2.99, 2.99, 7.52], [-3.0, 2.99, 9.71], [-1.5, 4.49, 9.69], [-1.5, 4.49, 11.79], [-2.99, 2.99, 11.82], [-3.0, 2.99, 13.94], [-1.5, 4.49, 13.9], [-1.51, 4.49, 16.0], [-3.0, 2.99, 16.05], [-3.03, 2.96, 18.09], [-1.5, 4.5, 18.09], [-1.5, 7.48, 7.71], [-2.99, 5.99, 7.52], [-3.0, 5.98, 9.71], [-1.5, 7.48, 9.69], [-1.5, 7.48, 11.79], [-2.99, 5.98, 11.82], [-2.99, 5.99, 13.94], [-1.5, 7.48, 13.9], [-1.5, 7.48, 16.03], [-2.99, 5.99, 16.05], [-2.99, 5.98, 18.07], [-1.47, 7.47, 18.12], [-1.5, 10.47, 7.71], [-2.99, 8.98, 7.52], [-3.0, 8.98, 9.71], [-1.5, 10.47, 9.69], [-1.5, 10.47, 11.79], [-2.99, 8.98, 11.82], [-2.99, 8.98, 13.94], [-1.5, 10.47, 13.9], [-1.5, 10.47, 16.02], [-2.99, 8.98, 16.04], [-2.95, 9.01, 18.08], [-1.5, 10.47, 18.16], [-7.48, 4.49, 7.71], [-8.98, 2.99, 7.52], [2.99, 8.98, 9.71], [-7.48, 4.49, 9.69], [-7.48, 4.49, 11.79], [2.99, 8.98, 11.82], [-0.0, 0.0, 13.94], [-7.48, 4.49, 13.89], [-7.48, 4.49, 16.01], [-8.98, 2.99, 16.05], [-0.0, 0.0, 18.09], [-7.49, 4.51, 18.13], [-7.48, 7.48, 7.71], [0.0, 2.99, 7.52], [-0.0, 2.99, 9.71], [-7.48, 7.48, 9.69], [1.49, 4.49, 11.79], [-0.0, 2.99, 11.82], [-0.0, 2.99, 13.94], [-7.48, 7.48, 13.9], [1.5, 4.49, 16.03], [-0.0, 2.99, 16.04], [0.01, 2.98, 18.05], [-7.48, 7.48, 18.15], [1.5, 7.48, 7.71], [0.0, 5.99, 7.52], [-0.0, 5.98, 9.71], [1.5, 7.48, 9.69], [1.49, 7.48, 11.79], [-0.0, 5.98, 11.82], [0.0, 5.99, 13.94], [1.5, 7.48, 13.89], [1.5, 7.49, 16.01], [0.0, 5.98, 16.05], [0.01, 5.99, 18.08], [1.51, 7.47, 18.13], [-1.5, 1.49, 7.71], [0.0, 8.98, 7.52], [-0.0, 8.98, 9.71], [-1.5, 1.49, 9.69], [-1.5, 1.5, 11.79], [-0.0, 8.98, 11.82], [0.0, 8.98, 13.95], [-1.5, 1.5, 13.9], [-1.5, 1.49, 16.03], [0.0, 8.97, 16.06], [0.01, 8.95, 18.09], [-1.5, 1.49, 18.13], [-6.33, 9.26, 30.88], [-6.98, 6.42, 30.6], [-0.39, 4.72, 30.56], [-4.64, 7.61, 29.24], [-6.88, 6.5, 27.81], [-0.52, 4.69, 27.66], [-1.15, 1.87, 27.52], [1.6, 5.76, 26.12], [-0.67, 4.64, 24.81], [-5.27, 9.79, 24.62], [-5.9, 6.98, 24.41], [0.83, 2.84, 23.16], [-5.67, 9.44, 21.9], [-6.2, 6.66, 21.42], [0.42, 5.22, 21.55], [-4.01, 7.88, 20.41], [-2.34, 1.27, 30.88], [0.01, 7.42, 30.6], [-2.39, 8.71, 30.56], [2.34, 8.61, 29.24], [0.1, 7.5, 27.81], [-2.52, 8.68, 27.66], [-3.15, 5.86, 27.52], [-0.39, 9.75, 26.12], [-2.67, 8.63, 24.81], [-1.32, 1.83, 24.6], [1.11, 8.01, 24.38], [-1.14, 6.93, 23.17], [-1.55, 1.77, 21.83], [0.64, 8.01, 21.19], [-1.84, 9.07, 21.35], [-5.81, 11.9, 20.82], [-4.33, 5.26, 30.88], [-4.98, 2.43, 30.6], [-7.38, 3.72, 30.56], [-2.65, 3.62, 29.24], [-4.88, 2.51, 27.81], [-7.5, 3.69, 27.66], [-5.14, 9.86, 27.52], [-5.38, 4.76, 26.12], [-7.64, 3.6, 24.81], [-3.29, 5.81, 24.61], [-3.9, 3.02, 24.34], [-3.13, 10.9, 23.12], [-3.49, 5.62, 21.85], [-4.05, 2.78, 21.22], [-6.46, 4.01, 21.21], [-1.71, 4.12, 20.44]], "relaxed_positions_A": [[-4.49, 4.49, 7.71], [-5.98, 2.99, 7.52], [-5.99, 2.99, 9.71], [-4.49, 4.49, 9.69], [-4.49, 4.49, 11.79], [-5.99, 2.99, 11.82], [-5.99, 2.99, 13.94], [-4.49, 4.49, 13.89], [-4.5, 4.5, 16.01], [-5.98, 2.99, 16.05], [-5.99, 3.0, 18.07], [-4.49, 4.5, 18.13], [-4.49, 7.48, 7.71], [-5.98, 5.99, 7.52], [-5.99, 5.98, 9.71], [-4.49, 7.48, 9.69], [-4.49, 7.48, 11.79], [-5.99, 5.98, 11.82], [-5.99, 5.99, 13.94], [-4.49, 7.48, 13.89], [-4.48, 7.47, 16.01], [-5.99, 5.99, 16.06], [-6.01, 5.99, 18.09], [-4.51, 7.47, 18.1], [-4.49, 10.47, 7.71], [-5.98, 8.98, 7.52], [-5.99, 8.98, 9.71], [-4.49, 10.47, 9.69], [-4.49, 10.47, 11.79], [-5.99, 8.98, 11.82], [-5.99, 8.98, 13.95], [-4.49, 10.48, 13.89], [-4.48, 10.48, 16.0], [-5.98, 8.98, 16.05], [-5.98, 9.0, 18.05], [-4.47, 10.48, 18.12], [-1.5, 4.49, 7.71], [-2.99, 2.99, 7.52], [-3.0, 2.99, 9.71], [-1.5, 4.49, 9.69], [-1.5, 4.49, 11.79], [-2.99, 2.99, 11.82], [-3.0, 2.98, 13.95], [-1.5, 4.49, 13.89], [-1.51, 4.5, 16.0], [-3.0, 2.99, 16.05], [-3.04, 2.94, 18.07], [-1.51, 4.5, 18.1], [-1.5, 7.48, 7.71], [-2.99, 5.99, 7.52], [-3.0, 5.98, 9.71], [-1.5, 7.48, 9.69], [-1.5, 7.48, 11.79], [-2.99, 5.98, 11.82], [-3.0, 5.98, 13.94], [-1.49, 7.48, 13.89], [-1.49, 7.48, 16.01], [-2.99, 5.98, 16.05], [-2.99, 5.98, 18.06], [-1.48, 7.46, 18.12], [-1.5, 10.47, 7.71], [-2.99, 8.98, 7.52], [-3.0, 8.98, 9.71], [-1.5, 10.47, 9.69], [-1.5, 10.47, 11.79], [-2.99, 8.98, 11.82], [-2.99, 8.98, 13.94], [-1.5, 10.47, 13.89], [-1.5, 10.47, 16.0], [-2.99, 8.98, 16.04], [-2.95, 9.02, 18.06], [-1.5, 10.47, 18.15], [-7.48, 4.49, 7.71], [-8.98, 2.99, 7.52], [2.99, 8.98, 9.71], [-7.48, 4.49, 9.69], [-7.48, 4.49, 11.79], [2.99, 8.98, 11.82], [-0.0, 0.0, 13.95], [-7.49, 4.49, 13.89], [-7.48, 4.49, 16.01], [-8.98, 2.99, 16.06], [0.0, 0.0, 18.09], [-7.5, 4.51, 18.12], [-7.48, 7.48, 7.71], [0.0, 2.99, 7.52], [-0.0, 2.99, 9.71], [-7.48, 7.48, 9.69], [1.49, 4.49, 11.79], [-0.0, 2.99, 11.82], [-0.0, 2.99, 13.95], [-7.48, 7.48, 13.89], [1.5, 4.49, 16.01], [-0.01, 2.99, 16.06], [-0.01, 2.98, 18.06], [-7.48, 7.48, 18.15], [1.5, 7.48, 7.71], [0.0, 5.99, 7.52], [-0.0, 5.98, 9.71], [1.5, 7.48, 9.69], [1.49, 7.48, 11.79], [-0.0, 5.98, 11.82], [0.01, 5.98, 13.95], [1.5, 7.48, 13.89], [1.49, 7.48, 16.0], [0.0, 5.98, 16.05], [0.02, 6.0, 18.08], [1.51, 7.47, 18.12], [-1.5, 1.49, 7.71], [0.0, 8.98, 7.52], [-0.0, 8.98, 9.71], [-1.5, 1.49, 9.69], [-1.5, 1.5, 11.79], [-0.0, 8.98, 11.82], [0.0, 8.98, 13.95], [-1.5, 1.49, 13.89], [-1.5, 1.49, 16.01], [0.0, 8.97, 16.06], [0.03, 8.95, 18.1], [-1.5, 1.49, 18.13], [-6.34, 9.25, 30.89], [-6.99, 6.42, 30.62], [-0.41, 4.72, 30.57], [-4.66, 7.61, 29.26], [-6.89, 6.5, 27.83], [-0.53, 4.69, 27.67], [-1.16, 1.87, 27.54], [1.59, 5.76, 26.13], [-0.7, 4.66, 24.8], [-5.33, 9.75, 24.52], [-5.94, 6.96, 24.39], [0.77, 2.86, 23.12], [-5.69, 9.43, 21.78], [-6.2, 6.68, 21.45], [0.39, 5.23, 21.4], [-4.0, 7.88, 20.36], [-2.35, 1.27, 30.89], [-0.01, 7.41, 30.62], [-2.4, 8.71, 30.57], [2.33, 8.61, 29.26], [0.09, 7.5, 27.83], [-2.53, 8.68, 27.67], [-3.16, 5.86, 27.54], [-0.41, 9.75, 26.13], [-2.7, 8.63, 24.78], [-1.35, 1.84, 24.56], [1.06, 7.99, 24.41], [-1.17, 6.92, 23.11], [-1.6, 1.76, 21.77], [0.62, 8.02, 21.13], [-1.84, 9.11, 21.28], [-5.81, 11.93, 20.93], [-4.34, 5.26, 30.89], [-4.99, 2.43, 30.62], [-7.39, 3.72, 30.57], [-2.66, 3.62, 29.26], [-4.9, 2.51, 27.83], [-7.52, 3.69, 27.67], [-5.15, 9.85, 27.54], [-5.39, 4.76, 26.13], [-7.68, 3.6, 24.81], [-3.33, 5.81, 24.58], [-3.97, 3.01, 24.38], [-3.21, 10.9, 23.07], [-3.48, 5.64, 21.8], [-4.11, 2.84, 21.39], [-6.47, 4.08, 20.99], [-1.75, 4.05, 20.38]], "largest_force_eV_per_A": 0.042}, "notes_on_the_results": {"warnings": ["Alone, the slab of AuSn has rearranged, moving an atom of Sn by 3.2 Å. Its bare levels are that slab's, and the work is measured against it.", "The joined cell is the search's own, and wasn't started again from the lower bare film, so it may not be the lowest. A lower one would have a higher work, and could have another line-up and dipole.", "The comparison with measurements had each search's own bare slabs and joined cell, so it doesn't test a work that is found this way."]}, "run_times": ["structure search with the learned potential PET-MAD and D3 (168 atoms): 178 s on 16 vCPUs (AMD EPYC).", "r²SCAN+rVV10 relaxation of a slab in our DFT code, 5 runs (48 to 168 atoms): 53 to 937 s each on 16 vCPUs (AMD EPYC).", "r²SCAN+rVV10 single point of a slab in our DFT code, 2 runs (168 atoms): 183 to 245 s each on 60 vCPUs (AMD EPYC).", "r²SCAN+rVV10 single point of a slab in our DFT code, 3 runs (48 to 120 atoms): 34 to 149 s each on 16 vCPUs (AMD EPYC).", "r²SCAN+rVV10 relaxation of the film that starts from the table's slab in our DFT code (48 atoms): 66 s on 16 vCPUs (Intel Xeon).", "r²SCAN+rVV10 single point of the film that starts from the table's slab in our DFT code (48 atoms): 151 s on 16 vCPUs (Intel Xeon)."]}